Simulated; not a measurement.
{"formula": "BP", "space_group": "F-43m", "property": "surface energy and band edges", "of": {"face": "(1 1 0)", "termination": "BP, with BP at 1.60 Å beneath it as cut"}, "method": {"name": "r²SCAN on a slab, with HSE06 for the band edges that are marked so", "program": "dft", "known_error": "In our tests on ten faces, ionisation energies were on average 0.4 eV off in HSE06 and 0.8 in r²SCAN, and up to 1.1 and 1.7 too low (MgO), and seven faces' affinities 0.3 and 0.4 eV off on average, and up to 0.9 and 1.2; the surface energy is untested."}, "notes": ["The band edges are the crystal's own, and leave out the face's states in the gap.", "The cut breaks 13.7 B–P (1.96 Å) bonds per nm², for the two new faces together.", "The slab is bare and stoichiometric. A learned potential (PET-OMat) chose its cut and starting positions, from which r²SCAN relaxed it, with its middle held. A reconstruction may have been missed.", "The remaining notes are on the crystal's structure and ground state.", "The gap in r²SCAN is typically 20 to 30% too narrow, by our tests."], "structure": {"cell": {"a": 4.537}, "sites": [["B", "4a", 0, 0, 0], ["P", "4c", 0.25, 0.25, 0.25]], "relaxed_in": "r²SCAN", "starting_structure": "a measured one from the Crystallography Open Database", "slab": {"atoms": 28, "thickness_A": 22.5, "surface_cell": {"a": 3.21, "b": 4.54, "gamma": 90.0}}}, "values": {"surface_energy_J_per_m2": 2.1, "ionisation_energy_eV": 5.68, "electron_affinity_eV": 4.27, "ionisation_energy_hse06_eV": 5.99, "electron_affinity_hse06_eV": 4.03, "gap_at_face_eV": 0.62, "empty_surface_states_below_conduction_bottom_eV": 0.79, "tensile_surface_stress_averaged_over_directions_N_per_m": 0.0, "outer_atoms_move_out_from_slab_middle_A": {"B": -0.34, "P": 0.13}}, "ground_state": {"method": "r²SCAN", "program": "dft", "energy_above_hull_meV_per_atom": 0, "magnetic_order": "none"}, "run_times": {"this_property": ["The learned potential PET-OMat, screening and relaxations of candidate slabs, 4 runs (at most 128 atoms): from 31 s (1 face) to 93 s (7 faces) on 16 vCPUs, summing to 3.4 min.", "r²SCAN relaxation in a fixed cell (20 atoms, 20 k-points, cell with vacuum, 4 steps): 30 s on 4 vCPUs (AMD EPYC).", "r²SCAN relaxation in a fixed cell, 4 runs (cell with vacuum): from 28 s (28 atoms, 35 k-points, 4 steps) to 98 s (40 atoms, 64 k-points, 3 steps) on 16 vCPUs, summing to 4.1 min.", "r²SCAN single point, 12 runs: from 1 s (2 atoms, 490 k-points) to 33 s (4 atoms, 4,176 k-points) on 4 vCPUs, summing to 3.4 min.", "r²SCAN single point, 8 runs: from 18 s (28 atoms, 63 k-points, cell with vacuum) to 3.6 min (60 atoms, 90 k-points, cell with vacuum) on 16 vCPUs, summing to 8.0 min.", "r²SCAN single point with band energies, 2 runs (cell with vacuum): 41 s (28 atoms, 63 k-points, bands at 37 k-points) and 2.4 min (40 atoms, 144 k-points, bands at 28 k-points) on 16 vCPUs (AMD EPYC).", "r²SCAN single point with band energies, 2 runs (2 atoms, bands at 1 k-point): 1 s (9×9×9 k-mesh) and 1 s (7×7×7 k-mesh) on 4 vCPUs (AMD EPYC).", "HSE06 single point with band energies (2 atoms, 9×9×9 k-mesh, bands at 2 k-points): 5 s on 16 vCPUs (Intel Xeon).", "HSE06 single point, 2 runs (cell with vacuum): 46 s (20 atoms, 20 k-points) and 2.5 min (28 atoms, 25 k-points) on 16 vCPUs.", "Together these used 6.1 vCPU-hours.", "These runs were for 5 cuts of its faces together."]}}